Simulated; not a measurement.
{"formula": "Fe6NiPt12", "space_group": "R-3", "property": "plasma frequency and Fermi velocity", "method": {"name": "r²SCAN", "program": "The DFT code and BoltzTraP2 26.3.1", "known_error": "In our tests on 28 metals, its plasma frequencies missed the measured ones by 13% in the median and were mostly too high, most of all in the magnets Fe and FeSn, at 1.7 and 2.6 times the measured."}, "notes": ["BoltzTraP2 interpolated the bands from 2754 irreducible k-points. The sums over the Fermi surface are at 300 K, without spin–orbit coupling. The plasma frequency is Drude's, unscreened. All electrons are taken to have one mean free path λ, which isn't calculated. Correlations that make electrons heavier are left out.", "These are the figures of the magnetic order that is given, and can change much with that order.", "The remaining notes are on the crystal's structure and ground state.", "r²SCAN puts the magnetic metals Cr, Fe and Co too low in energy beside many of their compounds, so one that has been made can seem unstable, most of all where that element is among its competing phases.", "r²SCAN can give a metal moments that are too large, or that the real one lacks, and can choose the wrong order."], "structure": {"cell": {"a": 11.858, "c": 6.703}, "sites": [["Fe", "18f", 0.0293, 0.2765, 0.3383], ["Ni", "3a", 0, 0, 0], ["Pt", "18f", 0.0084, 0.14, 0.6641], ["Pt", "18f", 0.0672, 0.5612, 0.6704]], "relaxed_in": "r²SCAN", "starting_structure": "a calculated one from the Alexandria database"}, "values": {"plasma_frequency_eV": 3.9, "rms_fermi_velocity_1e5_m_per_s": 3.2, "resistivity_times_mean_free_path_1e-16_ohm_m2": 15.1, "lowest_plasma_frequency_eV": 3.88, "highest_plasma_frequency_eV": 3.95, "resistivity_times_mean_free_path_along_best_axis_1e-16_ohm_m2": 13.9, "resistivity_times_mean_free_path_along_worst_axis_1e-16_ohm_m2": 15.7, "spin_polarisation_of_current_percent": 76}, "ground_state": {"method": "r²SCAN", "program": "dft", "energy_above_hull_meV_per_atom": 55, "magnetic_order": "ferromagnetic"}, "notes_on_the_results": {"notes": ["The plasma frequency is 3.88 eV in the ab plane and 3.95 along c, with a root mean square of 3.90.", "The resistivity times λ is 15.7 × 10⁻¹⁶ Ω m² in the ab plane and 13.9 along c, with a harmonic mean of 15.1.", "The mean plasma frequency is 3.66 eV for the majority spin and 1.36 eV for the minority spin, which add in squares. In these sums the two spins have 0.17 and 0.64 states per eV and atom, with root-mean-square velocities of 6.50 and 1.25 × 10⁵ m/s. With one relaxation time, the current's spin polarisation is 76%, in favour of the majority spin."]}, "run_times": {"this_property": ["r²SCAN single point with band energies, 31 runs (19 atoms, 392 k-points, spin-polarised): from 68 s (bands at 212 k-points) to 3.0 min (bands at 211 k-points) on 16 vCPUs, summing to 61 min.", "BoltzTraP2, band interpolation and Boltzmann transport, 5 runs (19 atoms, 22 bands): from 11 s (50 irreducible k-points) to 71 s (2,754 irreducible k-points) on 4 vCPUs (AMD EPYC), summing to 2.4 min.", "Together these used 16 vCPU-hours."]}}